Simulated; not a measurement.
{"formula": "BaU2O7", "space_group": "I4_1/amd", "property": "Seebeck coefficient against doping and temperature", "of": {"carriers": "holes"}, "method": {"name": "Boltzmann equation at a constant relaxation time, on HSE06's bands with spin–orbit coupling, as our own script fitted them to its levels and r²SCAN's", "program": "The DFT code and BoltzTraP2 26.3.1", "known_error": "In our only tests with gaps over 1 eV in r²SCAN, on three oxides and TiCoSb, whose gaps reach 2.2 eV, it fell short of all 14 measured coefficients, typically by a third."}, "notes": ["BoltzTraP2 interpolated the bands from 48 k-points that symmetry leaves distinct, and misses further points near the edges by about 1 meV.", "Each mass is that of one parabolic band with as many holes and the same conductivity or Seebeck coefficient.", "The values without an axis are for grains of all orientations side by side.", "While one sign of carrier conducts, the coefficient depends on how the relaxation time changes with energy, and not on its length. The second set of values has scattering in proportion to the density of states, which in doped crystals missed measurements by more, nearly always falling short, and sometimes had the wrong sign.", "Doping only moves the Fermi level in the static crystal's bands, which is crude at 10²¹ per cm³. Phonon drag and polarons are left out, and whether the crystal can be so doped or so heated isn't calculated.", "The remaining notes are on the crystal's structure and ground state.", "Where empty 5f levels set the gap, that in r²SCAN can be far narrower than a hybrid functional's, and we haven't tested it against measurement.", "With spin–orbit coupling a gap in r²SCAN is usually too narrow, so it needn't be nearer the real one than the gap without."], "caution": "Some of these results are doubtful; see the notes after them.", "values": {"net_doping_per_cm3": [1e+18, 1e+19, 1e+20, 1e+21], "seebeck_coefficient_microvolt_per_K": {"300 K": [800, 602, 404, 206], "600 K": [840, 641, 443, 243], "900 K": [857, 658, 460, 259]}, "seebeck_coefficient_with_scattering_by_density_of_states_microvolt_per_K": {"300 K": [794, 596, 399, 210], "600 K": [863, 664, 466, 268], "900 K": [882, 684, 486, 286]}, "seebeck_coefficient_by_axis_microvolt_per_K": {"a": {"300 K": [797, 599, 400, 203], "600 K": [837, 639, 440, 240], "900 K": [855, 656, 458, 257]}, "c": {"300 K": [884, 686, 487, 285], "600 K": [878, 680, 481, 278], "900 K": [884, 685, 487, 285]}}, "conductivity_over_relaxation_time_1e18_per_ohm_m_s": {"300 K": [0.0025, 0.025, 0.25, 2.3], "600 K": [0.0018, 0.018, 0.18, 1.7], "900 K": [0.0014, 0.014, 0.14, 1.4]}, "conductivity_over_relaxation_time_by_axis_1e18_per_ohm_m_s": {"a": {"300 K": [0.0036, 0.036, 0.36, 3.3], "600 K": [0.0025, 0.025, 0.25, 2.4], "900 K": [0.002, 0.02, 0.2, 1.9]}, "c": {"300 K": [0.00027, 0.0027, 0.028, 0.3], "600 K": [0.00031, 0.0031, 0.031, 0.32], "900 K": [0.00029, 0.0029, 0.029, 0.29]}}, "fermi_level_below_the_valence_band_top_eV": {"300 K": [-0.19, -0.13, -0.07, -0.01], "600 K": [-0.43, -0.31, -0.19, -0.06], "900 K": [-0.67, -0.49, -0.31, -0.13]}, "conductivity_mass_in_electron_masses": {"300 K": [11, 11, 11, 12], "600 K": [16, 16, 16, 17], "900 K": [20, 20, 20, 21]}, "seebeck_mass_in_electron_masses": {"300 K": [11, 11, 11, 10], "600 K": [7.3, 7.3, 7.3, 6.9], "900 K": [5.6, 5.6, 5.5, 5.3]}, "highest_power_factor_over_relaxation_time_1e10_W_per_m_K2_s": {"300 K": 9.8, "600 K": 9.9, "900 K": 9.2}, "doping_at_that_power_factor_per_cm3": {"300 K": 1e+21, "600 K": 1e+21, "900 K": 1e+21}, "seebeck_coefficient_at_that_power_factor_microvolt_per_K": {"300 K": 206, "600 K": 243, "900 K": 259}, "gap_of_these_bands_eV": 3.64}, "structure": {"origin_choice": 2, "cell": {"a": 7.16, "c": 11.995}, "sites": [["Ba", "4a", 0, 0.75, 0.125], ["U", "8d", 0, 0, 0.5], ["O", "4b", 0, 0.25, 0.375], ["O", "8e", 0, 0.25, 0.1539], ["O", "16f", 0.2383, 0, 0]], "relaxed_in": "r²SCAN", "starting_structure": "a calculated one from the Materials Project"}, "ground_state": {"method": "r²SCAN", "program": "dft", "energy_above_hull_meV_per_atom": 0, "magnetic_order": "none"}, "notes_on_the_results": {"notes": ["The holes are so heavy that they may hop rather than move in bands, which the calculation assumes.", "The bands are r²SCAN's, corrected by a fit to HSE06's own levels at 47 k-points. Near the edges the fit misses a point that is left out of it by about 9 meV, on average.", "The bands have a gap of 3.64 eV, against a gap of 1.97 eV in r²SCAN with spin–orbit coupling. HSE06 places f bands only roughly, so these results would be unreliable if the narrow f bands of U lay near a band edge, which this calculation doesn't tell.", "Within 0.3 eV of their top, the valence bands have maxima at Γ (one valley) and at the zone-boundary point k = (0, 0, 1) (one valley, 0.01 eV lower). Here k is in the reciprocal axes of the conventional cell. Near the conduction band's bottom the fit misses one of HSE06's own levels by 37 meV. Valleys with a barrier of under 15 meV between them count as one.", "The highest power factor is sought among the dopings of 10¹⁷ to 10²¹ per cm³ that give the coefficient the carriers' own sign, and leave the Fermi level within 0.5 eV of the gap. At 300, 600 and 900 K it is still rising at one of those limits."]}, "run_times": {"this_property": ["r²SCAN+SOC single point with band energies, 4 runs (20 atoms, 32 k-points): from 12 s (bands at 2 k-points) to 24 s (bands at 53 k-points) on 16 vCPUs (AMD EPYC), summing to 69 s.", "Gaussian-process model of a hybrid's correction to the bands, 4 runs: 1 to 3 s each on 4 vCPUs (AMD EPYC), summing to 6 s.", "HSE06+SOC single point with band energies, 4 runs (20 atoms, 16 k-points, light settings): from 12 min (bands at 9 k-points) to 15 min (bands at 12 k-points) on 32 vCPUs (AMD EPYC), summing to 53 min.", "BoltzTraP2, band interpolation and Boltzmann transport (20 atoms, 21 bands, 48 irreducible k-points): 8 s on 4 vCPUs (AMD EPYC).", "BoltzTraP2, band interpolation and search for valleys (20 atoms, 21 bands, 48 irreducible k-points): 3 s on 4 vCPUs (AMD EPYC).", "Together these used 28 vCPU-hours."]}}